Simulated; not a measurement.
{"formula": "InN", "space_group": "P6_3mc", "property": "the electronic and static permittivities, Born charges and optical vibrations at Γ", "method": {"name": "the dielectric response, starting from the crystal as relaxed in HSEsol", "program": "our DFT code", "run_in": "HSEsol", "as_run": ["Our DFT code calculated the response to a field and the vibrations at Γ by perturbation theory in HSEsol, for the relaxed crystal."], "by_quantity": ["birefringence: HSEsol, of the electrons alone, at long wavelengths; in size", "refractive index: HSEsol, of the electrons alone, at long wavelengths"], "in_general": "Perturbation theory gives the electronic permittivity and, except in most magnets, the Born charges. Where it can't take the ground state's functional, another stands in. Harmonic vibrations give the ions' part. Against measurements, r²SCAN's electronic permittivity was typically 5% off (HSE06's 2%), at worst 31% high or 66% low, and the top frequency 3%. Across 120 crystals, r²SCAN's static permittivity was typically 4% off below 20, and 21% above. Our DFT code gives the electrons' response and force constants. A repeat uses VASP. Our own scripts take slopes where runs give only forces or Berry phases, impose symmetry and sum rules, find the modes, and apply Gonze and Lee's formulas."}, "notes": ["Our DFT code calculated the response to a field and the vibrations at Γ by perturbation theory in HSEsol, for the relaxed crystal."], "structure": {"cell": {"a": 3.511, "c": 5.658}, "sites": [["In", "2b", "1/3", "2/3", 0], ["N", "2b", "1/3", "2/3", 0.3796]], "relaxed_in": "HSEsol", "starting_structure": "a measured one from the Crystallography Open Database"}, "values": {"electronic_permittivity": 7.11, "static_permittivity": 11.9, "refractive_index": 2.667, "birefringence": 0.035, "lowest_optical_vibration_at_Γ_in_cm⁻¹": 91, "highest_vibration_at_Γ_without_the_longitudinal_shift_in_cm⁻¹": 604, "highest_vibration_at_Γ_with_the_longitudinal_shift_in_cm⁻¹": 625}, "notes_on_the_results": {"notes": ["Electronic permittivity ε∞, with the ions held: 7.05 in the plane of a and b and 7.24 along c, with a mean of 7.11. Well below the gap and above the vibrations, the mean gives a refractive index of 2.667, and the birefringence is 0.035, with the higher index for a field along c.", "Born charges in e, as means over directions: In +2.90, N −2.90. For a shift and a field along c they are +3.00 and −3.00.", "Static permittivity, with the ions free and the cell held: 11.5 in the plane of a and b and 12.8 along c, with a mean of 11.9. Of the 4.82 that the ions add to the mean, 2.97 comes from the vibration at 489 cm⁻¹ (kinetic energy 89% N and 11% In) and 1.86 from that at 460 cm⁻¹ (89% N and 11% In). The polar vibrations' mean frequency, weighted by what each adds and taken over inverse squares, is 477 cm⁻¹.", "Optical vibrations at Γ, without the longitudinal shift, in cm⁻¹: 91 (×2), 233, 460*, 489* (×2), 506 (×2), 604. Those marked * are infrared-active. The lowest one's kinetic energy is 92% In, and the highest one's 100% N. With the field that a long polar wave brings, the highest frequency in any direction is 625 cm⁻¹, and that vibration's kinetic energy is 89% N and 11% In."]}, "run_times": {"this_calculation": ["Our DFT code, HSEsol DFPT Γ-point phonons with their ground state (4 atoms, 847 k-points): 3.4 min on 32 vCPUs (Intel Xeon).", "Our DFT code, HSEsol single point (4 atoms, 144 k-points): 5 s on 16 vCPUs (Intel Xeon).", "Our DFT code, HSEsol DFPT permittivity and Born charges with their ground state (4 atoms, 144 k-points, 2,560-point non-uniform k-mesh for the field's response in a reduced basis, 48-point k-mesh for the exact exchange in that response): 2.6 min on 16 vCPUs (AMD EPYC).", "Together these used 2.5 vCPU-hours."]}}